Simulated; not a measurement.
{"formula": "ScIn2AlO6", "space_group": "R3", "property": "Raman spectrum", "method": {"name": "harmonic modes at Γ, from force constants, Born charges and Raman tensors by perturbation theory in r²SCAN, with Placzek's formula for a powder's areas at 532 nm and 300 K, off resonance", "program": "The DFT code, with our own scripts for the modes, their symmetries and their areas", "known_error": "In our tests on 40 insulators, half of 110 measured Raman lines were met within 1.4%, and nine in ten within 7%; the line of largest area was the one that is measured strongest in 8 of 10 crystals (whose spectra we took from memory), and no efficiency was set against a measured one."}, "notes": ["Strongest means of largest area. Widths aren't calculated, and a narrow line may stand taller.", "Only a few kinds of bond are examined in naming a mode's motion, so it may also stretch others.", "Stability away from Γ wasn't calculated.", "The remaining notes are on the crystal's structure and ground state.", "The gap in r²SCAN is typically 20 to 30% too narrow, by our tests."], "caution": "Some of these results are doubtful; see the notes after them.", "values": {"lines_allowed_by_symmetry": 18, "strongest_line_cm-1": 209, "strongest_line_percent_of_area": 17, "strongest_line_efficiency_1e-9_per_cm_per_sr": 48, "total_efficiency_1e-9_per_cm_per_sr": 290, "lines": [{"frequency_cm-1": 148, "symmetry": "A", "area_percent_of_strongest": 6, "kinetic_energy_and_motion": "In 89%"}, {"frequency_cm-1": 183, "symmetry": "E", "area_percent_of_strongest": 15, "kinetic_energy_and_motion": "In 91%"}, {"frequency_cm-1": 209, "symmetry": "A", "area_percent_of_strongest": 100, "kinetic_energy_and_motion": "In 41%, O 37%"}, {"frequency_cm-1": 249, "symmetry": "E", "area_percent_of_strongest": 12, "kinetic_energy_and_motion": "Sc 35%, In 32%, O 25%"}, {"frequency_cm-1": 280, "symmetry": "E", "area_percent_of_strongest": 56, "kinetic_energy_and_motion": "O 85%"}, {"frequency_cm-1": 304, "symmetry": "A", "area_percent_of_strongest": 58, "kinetic_energy_and_motion": "Sc 53%, O 40%"}, {"frequency_cm-1": 313, "symmetry": "E", "area_percent_of_strongest": 20, "kinetic_energy_and_motion": "O 72%, Sc 24%"}, {"frequency_cm-1": 372, "symmetry": "E", "area_percent_of_strongest": 29, "kinetic_energy_and_motion": "O 58%, Al 36%"}, {"frequency_cm-1": 412, "symmetry": "A", "area_percent_of_strongest": 6, "kinetic_energy_and_motion": "O 58%, Al 33%"}, {"frequency_cm-1": 417, "symmetry": "E", "area_percent_of_strongest": 63, "kinetic_energy_and_motion": "O 75%"}, {"frequency_cm-1": 421, "symmetry": "A", "area_percent_of_strongest": 18, "kinetic_energy_and_motion": "O 49%, Al 42%"}, {"frequency_cm-1": 476, "symmetry": "E", "area_percent_of_strongest": 31, "kinetic_energy_and_motion": "O 63%, Al 29%; stretches Al–O"}, {"frequency_cm-1": 485, "symmetry": "A", "area_percent_of_strongest": 76, "kinetic_energy_and_motion": "O 96%"}, {"frequency_cm-1": 520, "symmetry": "E", "area_percent_of_strongest": 37, "kinetic_energy_and_motion": "O 95%"}, {"frequency_cm-1": 524, "symmetry": "A", "area_percent_of_strongest": 14, "kinetic_energy_and_motion": "O 97%"}, {"frequency_cm-1": 588, "symmetry": "A", "area_percent_of_strongest": 13, "kinetic_energy_and_motion": "O 100%"}, {"frequency_cm-1": 613, "symmetry": "E", "area_percent_of_strongest": 2, "kinetic_energy_and_motion": "O 97%"}, {"frequency_cm-1": 671, "symmetry": "A", "area_percent_of_strongest": 46, "kinetic_energy_and_motion": "O 99%"}], "optical_modes_by_where_symmetry_allows_them": {"Raman and infrared": "9A + 9E"}, "mean_electronic_permittivity": 4.14}, "structure": {"cell": {"a": 5.272, "c": 13.995}, "sites": [["Sc", "3a", 0, 0, 0], ["In", "3a", 0, 0, 0.2148], ["In", "3a", 0, 0, 0.7201], ["Al", "3a", 0, 0, 0.5057], ["O", "9b", 0.0264, 0.7275, 0.5977], ["O", "9b", 0.0462, 0.3337, 0.1044]], "relaxed_in": "r²SCAN", "starting_structure": "a calculated one from the Alexandria database"}, "ground_state": {"method": "r²SCAN", "program": "dft", "energy_above_hull_meV_per_atom": 64, "magnetic_order": "none"}, "notes_on_the_results": {"notes": ["The line at 485 cm⁻¹ is 76% as strong as the strongest, so the calculation's error could make them change places.", "In the vibration at 209 cm⁻¹, with the largest move of an atom taken as 0.1 Å, the first-order changes of length include 0.00 to +0.02 Å for Sc–O (2.04 to 2.20 Å long, and changing most at 2.20) and −0.11 to +0.03 Å for In–O (2.11 to 2.28 Å long, and changing most at 2.28).", "For the three strongest lines, the sites with at least 15% of the kinetic energy are: In1 (25%), O1 (19%), O2 (18%) and In2 (16%) in the A line at 209 cm⁻¹; O2 (62%) and O1 (34%) in the A line at 485 cm⁻¹; O1 (54%) and O2 (21%) in the E line at 417 cm⁻¹. An element's sites are numbered in the structure's order.", "Polar modes are given at their transverse frequencies, with only the Raman area that is scattered within about 15 cm⁻¹ of those. Their longitudinal and oblique waves scatter at other frequencies, up to 706 cm⁻¹, and are left out of the lines, the total and the shares."]}, "run_times": {"this_property": ["r²SCAN DFPT Γ-point phonons, permittivity and Born charges with their ground state (10 atoms, 98 k-points, further k-points of its own for the field's response): 29 s on 16 vCPUs (Intel Xeon).", "r²SCAN DFPT Raman tensors and χ⁽²⁾ with their ground state (10 atoms, 3×3×3 k-mesh, 5×5×5 k-mesh for the density and further k-points of its own for the field's response): 69 s on 16 vCPUs (Intel Xeon).", "Together these used 26 vCPU-minutes."]}}